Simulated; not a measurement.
{"formula": "La4Zn3Si5", "space_group": "P-6m2", "property": "relaxed structure and formation energy", "method": {"name": "r²SCAN", "program": "dft", "known_error": "On alloys and other crystals with few anions or none in our tests, it missed measured formation enthalpies by 0.05 eV per atom and volumes by 1.5% on average. Its competing phases and elements may have used one too. Put on one zero, their energies agreed within 0.13 meV per atom in nine of ten, but about one magnetic run in fifty ended in another state."}, "notes": ["A learned potential took the relaxation's first steps, and DFT finished it. No distortion of lower symmetry was looked for, except any that an order of spins or orbitals brings, so the crystal may be unstable against one.", "The hull is built from a list of measured and predicted phases of these elements, in the same method. Most of those were relaxed by a learned potential and then loosely by DFT, which in a few left the potential's cell as it was.", "The states at the Fermi level are averaged over about 0.1 eV.", "A label such as La1 counts that element's sites, in the structure's order.", "The formation energy is relative to double hcp La, hcp Zn and diamond Si.", "Our list of phases has no other structure of this formula, so none was compared."], "structure": {"cell": {"a": 4.189, "c": 17.567}, "sites": [["La", "2g", 0, 0, 0.1265], ["La", "2g", 0, 0, 0.3797], ["Zn", "1c", "1/3", "2/3", 0], ["Zn", "2i", "2/3", "1/3", 0.2511], ["Si", "1d", "1/3", "2/3", 0.5], ["Si", "1e", "2/3", "1/3", 0], ["Si", "1f", "2/3", "1/3", 0.5], ["Si", "2h", "1/3", "2/3", 0.2504]], "relaxed_in": "r²SCAN", "before_relaxation": {"source": "a calculated one, made by putting other elements into a structure from the Materials Project or the Crystallography Open Database and relaxing it with the learned potential PET-OMat", "space_group": "P-6m2", "cell": {"a": 4.21, "c": 17.412}, "sites": [["La", "2g", 0, 0, 0.1261], ["La", "2g", 0, 0, 0.3801], ["Zn", "1c", "1/3", "2/3", 0], ["Zn", "2i", "2/3", "1/3", 0.2527], ["Si", "1d", "1/3", "2/3", 0.5], ["Si", "1e", "2/3", "1/3", 0], ["Si", "1f", "2/3", "1/3", 0.5], ["Si", "2h", "1/3", "2/3", 0.2491]]}}, "values": {"formation_energy_eV_per_atom": -0.742, "energy_above_hull_meV_per_atom": 19, "cohesive_energy_eV_per_atom": 4.37, "band_gap_eV": 0.0, "states_at_fermi_level_per_eV_per_atom": 0.5, "unenhanced_sommerfeld_coefficient_mJ_per_K2_per_mol_of_atoms": 1.18, "density_g_per_cm3": 5.55, "volume_Å3_per_atom": 22.25, "magnetic_order": "none", "dimensions_of_bonding": 3, "is_polar": false, "nearest_neighbours_Å": {"Si–Si": 2.42, "Zn–Si": 2.42, "La–Si": 3.21}, "neighbours": {"La1": "6 Si (3 at 3.25 and 3 at 3.28 Å) and 6 Zn (3 at 3.26 and 3 at 3.28 Å)", "La2": "9 Si (6 at 3.21 and 3 at 3.32 Å) and 3 Zn at 3.31 Å", "Zn1 and Zn2": "3 Si at 2.42 Å and 6 La at 3.26 to 3.31 Å", "Si1 and Si3": "3 Si at 2.42 Å and 6 La at 3.21 Å", "Si2 and Si4": "3 Zn at 2.42 Å and 6 La at 3.25 to 3.32 Å"}, "lowest_mixture_of_other_formulas": [{"formula": "La3Zn2Si4", "space_group": "C2/m", "share_of_atoms": 0.75, "formation_energy_eV_per_atom": -0.773, "structure_is_from": "Alexandria"}, {"formula": "LaZnSi", "space_group": "P6_3/mmc", "share_of_atoms": 0.25, "formation_energy_eV_per_atom": -0.723, "structure_is_by_analogy": true}], "energy_above_that_mixture_meV_per_atom": 19}, "notes_on_the_results": {"notes": ["No lower state came from starting with parallel or opposed spins."]}, "run_times": {"relaxation_and_ground_state": ["The learned potential PET-MAD, first guess at the structure, which DFT may not use (12 atoms): 16 s on 4 vCPUs (AMD EPYC).", "r²SCAN single point, 8 runs (12 atoms): from 17 s (200 k-points, light settings) to 47 s (162 k-points, spin-polarised, light settings) on 4 vCPUs (AMD EPYC), summing to 4.2 min.", "r²SCAN single point, 3 runs (24 atoms, spin-polarised, light settings): from 22 s (81 k-points) to 35 s (100 k-points) on 16 vCPUs (AMD EPYC), summing to 85 s.", "r²SCAN relaxation (12 atoms, 243 k-points, 5 steps): 13 s on 16 vCPUs (AMD EPYC).", "r²SCAN single point with band energies (12 atoms, 300 k-points, bands at 96 k-points): 19 s on 16 vCPUs (AMD EPYC).", "Together these used 49 vCPU-minutes."]}}